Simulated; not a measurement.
{"formula": "Cs2LiGa3F12", "space_group": "R-3m", "property": "Bader charges", "method": {"name": "r²SCAN, with Bader's analysis of the density", "program": "our DFT code", "known_error": "In our tests on over 100 crystals, our DFT code's and VASP's mean charges of an element differed by 0.01 e in the median, and by about 0.3 e at most, in perchlorates, where our DFT code's match a calculation with all the electrons."}, "notes": ["A Bader charge is not an oxidation state: in a salt it's usually smaller, and in an alloy it also counts how the atoms share the space.", "Our own script averages the atoms' charges, and gives any maximum of the density on a bond between two like atoms of a non-metal or metalloid to those atoms.", "The remaining notes are on the crystal's structure and ground state.", "The gap of a halide in r²SCAN is typically 25 to 35% too narrow, by our tests."], "structure": {"cell": {"a": 7.249, "c": 17.523}, "sites": [["Cs", "6c", 0, 0, 0.37], ["Li", "3a", 0, 0, 0], ["Ga", "9d", 0.5, 0, 0.5], ["F", "18h", 0.1281, 0.8719, 0.1872], ["F", "18h", 0.1338, 0.8662, 0.9346]], "relaxed_in": "r²SCAN", "starting_structure": "a calculated one from the Alexandria database"}, "values": {"mean_charges_e": {"Cs": 0.95, "Li": 0.93, "Ga": 2.21, "F": -0.79}, "mean_basin_volumes_Å3": {"Cs": 36.4, "Li": 3.0, "Ga": 6.4, "F": 14.2}}, "ground_state": {"method": "r²SCAN", "program": "our DFT code", "energy_above_hull_meV_per_atom": 0, "magnetic_order": "none"}, "run_times": {"this_property": ["Our DFT code, r²SCAN single point with Bader charges (18 atoms, 175 k-points): 41 s on 4 vCPUs (Intel Xeon)."]}}